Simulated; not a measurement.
{"formula": "MnTaVO6", "space_group": "P-31c", "property": "magnetic ground state among collinear orders", "method": {"name": "r²SCAN+U (U = 1.7 eV on Mn and 1 eV on V)", "program": "dft", "known_error": "On oxides and halides with a U in our tests, it told rightly whether a magnet has a net moment or is an antiferromagnet in 158 of 184, missed measured ordered moments by 0.3 μB on average, and gave an order to 10 of 11 that really have none. Its competing phases and elements may have used any of our builds. Put on one zero, their energies agreed within 0.13 meV per atom in nine of ten, but about one magnetic run in fifty ended in another state."}, "notes": ["The moments are spins alone, and a site's is that within a sphere whose radius is about 0.4 of its atom's shortest bond.", "The values with spin–orbit coupling rest on a further run, with no atom moved and the spins started along c. All the others leave it out.", "In our tests on oxides of divalent Mn or Ni, the gap in r²SCAN with a U was mostly too narrow, by up to 1.8 eV."], "caution": "Some of these results are doubtful; see the notes after them.", "values": {"magnetic_order": "antiferromagnetic", "kind_of_order_is_decided_in_this_method": true, "net_moment_μB_per_formula_unit": 0.0, "site_moments_μB": {"Mn": [4.2, -4.2]}, "with_spin_orbit": {"sizes_of_spin_moments_μB": {"Mn": 4.2}}, "without_it_on_the_same_k_points": {"sizes_of_spin_moments_μB": {"Mn": 4.2}}, "list_of_orders": [{"order": "the ground state's order (spins opposed in all of the Mn–Mn pairs at 4.56 Å and none at 5.04 Å)", "energy_meV_per_magnetic_atom": -3.3}, {"order": "spins opposed in half of the Mn–Mn pairs at 4.56 Å and none at 5.04 Å", "energy_meV_per_magnetic_atom": -1.6}, {"order": "spins opposed in none of the Mn–Mn pairs at 4.56 Å and 2/3 at 5.04 Å", "energy_meV_per_magnetic_atom": -0.2}, {"order": "parallel spins", "energy_meV_per_magnetic_atom": 0}]}, "structure": {"cell": {"a": 5.039, "c": 9.114}, "sites": [["Mn", "2b", 0, 0, 0], ["Ta", "2c", "1/3", "2/3", 0.25], ["V", "2d", "2/3", "1/3", 0.25], ["O", "12i", 0.0147, 0.3644, 0.6356]], "relaxed_in": "r²SCAN+U (U = 1.7 eV on Mn and 1 eV on V)", "starting_structure": "a calculated one from the Alexandria database"}, "ground_state": {"method": "r²SCAN+U", "program": "dft", "energy_above_hull_meV_per_atom": 89}, "notes_on_the_results": {"notes": ["By their coarse meshes of k-points, the list's energies can be several meV off.", "Spins are opposed in all of the Mn–Mn pairs at 4.56 Å and in none at 5.04 Å. The spins form alternating (001) layers, 4.6 Å apart.", "This is the lowest state found from seven collinear starts. The list's distances and energies, per Mn, are from rougher runs with fewer k-points, on the structure relaxed from parallel spins. With the full k-points, and relaxed only where that promised a gain, this state lies 3.3 meV per Mn below parallel spins. Relaxing this order promised next to no gain, so its structure is the one to which the parallel start relaxed. In rougher runs, whose k-points may differ, another magnetic order lies only 1.7 meV per Mn above the one that is given, and has a gap in r²SCAN+U that is about 0.3 eV narrower. The list leaves out further states, from +1.7 up."]}}